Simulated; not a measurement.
{"formula": "BaSr2Hf2O7", "space_group": "I4/mmm", "property": "band gap", "method": {"name": "HSE06, without phonons or spin–orbit coupling, but for the values that name the coupling", "program": "dft"}, "notes": ["The change that spin–orbit coupling makes to the gap is from HSE06 made self-consistent with it.", "Coordinates of k are in the reciprocal axes of the conventional cell."], "structure": {"cell": {"a": 4.137, "c": 21.031}, "sites": [["Ba", "2a", 0, 0, 0], ["Sr", "4e", 0, 0, 0.1869], ["Hf", "4e", 0, 0, 0.3986], ["O", "2b", 0, 0, 0.5], ["O", "4e", 0, 0, 0.301], ["O", "8g", 0, 0.5, 0.1008]], "relaxed_in": "r²SCAN", "starting_structure": "a calculated one, made by putting other elements into a structure from the Materials Project or the Crystallography Open Database and relaxing it with the learned potential PET-OMat"}, "values": {"band_gap_eV": 5.16, "gap_type": "indirect", "valence_top_at": "zone-boundary point k = (0.5, 0.5, 0)", "conduction_bottom_at": "Γ", "least_direct_gap_eV": 5.36, "least_direct_gap_at": "Γ", "band_gap_with_spin_orbit_eV": 5.15, "least_direct_gap_with_spin_orbit_eV": 5.29}, "ground_state": {"method": "r²SCAN", "program": "dft", "energy_above_hull_meV_per_atom": 12, "band_gap_eV": 4.18, "band_gap_with_spin_orbit_eV": 4.16, "magnetic_order": "none"}, "notes_on_the_results": {"on_the_method": {"known_error": "In our tests on crystals other than halides to which it gave 4 to 6 eV, HSE06 missed 14 measured band gaps by 0.4 eV on average, nearly always too narrow, and 28 edges of absorption by as much, either way."}}, "run_times": {"this_property": ["HSE06 single point with band energies, 2 runs (12 atoms, 25 k-points): 10 s (bands at 1 k-point) and 14 s (bands at 4 k-points) on 16 vCPUs (AMD EPYC).", "HSE06+SOC single point with band energies (12 atoms, 25 k-points, bands at 1 k-point): 88 s on 16 vCPUs (AMD EPYC).", "Together these used 30 vCPU-minutes."]}}